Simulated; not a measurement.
{"formula": "CsAlVF6", "space_group": "Imma", "property": "electric field gradients and quadrupole couplings", "method": {"name": "r²SCAN+U (U = 1 eV on V)", "program": "dft", "known_error": "In our tests on 74 crystals, none a known magnet or with a U, 83 quadrupole couplings lay typically 10% from the measured ones, but small ones can be far off, and in four salts with nearly degenerate d orbitals Fe's Mössbauer splittings were mostly 1.6 to 3 times too large."}, "notes": ["The gradients are for atoms at rest. Vzz is the tensor's principal value of largest size. A coupling is the size of eQVzz/h, for the isotope's tabulated quadrupole moment Q (Stone, IAEA, INDC(NDS)-0833, 2021). A site's number counts its element's sites in the structure's order.", "The gradients are those of the magnetic state, whose order, uneven filling of the orbitals or slight distortion can give a site a gradient or an asymmetry that the structure's symmetry forbids. Where it makes a site's atoms differ, the largest is given. An NQR line leaves out the hyperfine field of that order, which would split it.", "The remaining notes are on the crystal's structure and ground state.", "In our tests on five chlorides and bromides, the gap in r²SCAN with a U was up to 1.5 eV too narrow. We have tested no fluoride, whose gap may be several eV too narrow.", "r²SCAN+U can choose the wrong magnetic order, or give one to a crystal that really has none."], "caution": "Some of these results are doubtful; see the notes after them.", "structure": {"cell": {"a": 7.109, "b": 7.398, "c": 10.164}, "sites": [["Cs", "4e", 0, 0.25, 0.6157], ["Al", "4c", 0.25, 0.25, 0.25], ["V", "4a", 0, 0, 0], ["F", "4e", 0, 0.25, 0.2893], ["F", "4e", 0, 0.25, 0.9103], ["F", "16j", 0.2163, 0.078, 0.1278]], "relaxed_in": "r²SCAN+U (U = 1 eV on V)", "starting_structure": "a calculated one from the Alexandria database"}, "values": {"sites": {"Cs": {"Vzz_1e21_V_per_m2": 1.16, "asymmetry": 0.86, "isotope": "133Cs", "quadrupole_coupling_size_MHz": 0.096, "highest_NQR_line_MHz": 0.019}, "Al": {"Vzz_1e21_V_per_m2": 1.37, "asymmetry": 0.07, "Vzz_axis": "towards a neighbouring F", "isotope": "27Al", "quadrupole_coupling_size_MHz": 4.84, "highest_NQR_line_MHz": 1.45}, "V": {"Vzz_1e21_V_per_m2": -2.39, "asymmetry": 0.27, "isotope": "51V", "quadrupole_coupling_size_MHz": 3.0, "highest_NQR_line_MHz": 0.638}, "F1": {"Vzz_1e21_V_per_m2": 10.4, "asymmetry": 0.14}, "F2": {"Vzz_1e21_V_per_m2": 5.2, "asymmetry": 0.53}, "F3": {"Vzz_1e21_V_per_m2": 7.62, "asymmetry": 0.38}}}, "ground_state": {"method": "r²SCAN+U", "program": "dft", "energy_above_hull_meV_per_atom": 0, "magnetic_order": "ferromagnetic", "kind_of_order_is_decided_in_this_method": false}, "notes_on_the_results": {"notes": ["Among the atoms of Al, Vzz lies along 2 different directions.", "By Löwdin's projections, Al's p orbital along the axis of Vzz holds 0.36 electrons, and the two across it 0.37 each on average. These counts move charge from anions to cations, so they compare only between sites with like neighbours, and to about 0.03 electron. In our tests an imbalance of under 0.2 electron followed the gradient poorly.", "Where the asymmetry is near 1, Vzz's sign and axis say little.", "The remaining notes are on the crystal's structure and ground state.", "The magnetic order is undecided, since the lowest states are too close to rank with confidence.", "The gap depends on the order: in r²SCAN+U and on the same k-points, another state, with opposed spins and no net moment, has a gap that is 0.12 eV wider."]}, "run_times": {"this_property": ["r²SCAN+U single point with electric field gradients (18 atoms, 6×6×6 k-mesh, spin-polarised): 42 s on 16 vCPUs (Intel Xeon).", "r²SCAN+U single point (18 atoms, 6×6×6 k-mesh, spin-polarised): 23 s on 16 vCPUs (AMD EPYC).", "Together these used 17 vCPU-minutes."]}}